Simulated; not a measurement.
{"formula": "YSc2Ru3", "space_group": "P4/mmm", "property": "Mössbauer parameters", "of": {"nucleus": "99Ru"}, "method": {"name": "r²SCAN", "program": "dft", "known_error": "In our tests its isomer shifts missed 11 measured ones by 0.06 mm/s on average, of a range of 1.9."}, "notes": ["The parameters are for atoms at rest. Velocities are for the γ ray of 89.4 keV. The coupling is eQVzz, for the excited level's tabulated quadrupole moment Q of +231 mb (Stone, IAEA, INDC(NDS)-0833, 2021). A site's number counts its element's sites in the structure's order.", "The isomer shift is against Ru metal, from the density at the nucleus by a straight line that is fitted to the measured shifts of 11 sites. Four of those are complex ions, which we calculated in salts of our own choice. We haven't compared this nucleus's calculated couplings with measured ones."], "structure": {"cell": {"a": 3.258, "c": 9.786}, "sites": [["Y", "1a", 0, 0, 0], ["Sc", "2g", 0, 0, 0.3389], ["Ru", "1d", 0.5, 0.5, 0.5], ["Ru", "2h", 0.5, 0.5, 0.1804]], "relaxed_in": "r²SCAN", "starting_structure": "a calculated one from the Alexandria database"}, "values": {"sites": {"Ru1": {"isomer_shift_mm_per_s": -0.16, "quadrupole_coupling_mm_per_s": -0.12, "Vzz_1e21_V_per_m2": -1.49, "asymmetry": 0, "Vzz_axis": "along c"}, "Ru2": {"isomer_shift_mm_per_s": -0.14, "quadrupole_coupling_mm_per_s": 0.1, "Vzz_1e21_V_per_m2": 1.25, "asymmetry": 0, "Vzz_axis": "along c"}}, "mean_isomer_shift_mm_per_s": -0.15}, "ground_state": {"method": "r²SCAN", "program": "dft", "energy_above_hull_meV_per_atom": 34, "magnetic_order": "none"}, "notes_on_the_results": {"notes": ["At Ru2, a coarser mesh of k-points changes the quadrupole coupling by 0.01 mm/s.", "By Löwdin's projections, Ru1's d orbitals hold 7.61 electrons, and dxy + dx²−y² − (dxz + dyz)/2 − dz² is 0.00, with z along the axis of Vzz; Ru2's d orbitals hold 7.60 electrons, and dxy + dx²−y² − (dxz + dyz)/2 − dz² is 0.00, with z along the axis of Vzz. These counts move charge from anions to cations, so they compare only between sites with like neighbours, and to about 0.03 electron. A positive imbalance makes Vzz more positive, but uneven p orbitals, which aren't counted, often outweigh it."]}, "run_times": {"this_property": ["r²SCAN single point with electric field gradients (6 atoms, 3,888 k-points): 12 s on 16 vCPUs (AMD EPYC).", "r²SCAN single point with electric field gradients (6 atoms, 1,800 k-points): 15 s on 4 vCPUs (AMD EPYC).", "r²SCAN single point (6 atoms, 864 k-points): 14 s on 4 vCPUs (AMD EPYC).", "Together these used 5.1 vCPU-minutes."]}}